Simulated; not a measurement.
{"formula": "ScCoGa2", "space_group": "Pnma", "property": "orbital make-up of the electronic states", "method": {"name": "r²SCAN, with Löwdin's projections of the states", "program": "our DFT code", "known_error": "In our tests on 61 crystals, our DFT code and VASP agreed within 0.05 eV on a centre and 1 point on a share nine times in ten, but another choice of orbitals often changes a share by 10 to 60% of itself, and typically moves a centre by 0.1 eV, or by 0.3 for an early metal's d and 0.7 for a metal's p."}, "notes": ["Our DFT code projects the states on free atoms' orbitals, made orthogonal by Löwdin's method, and our own script averages over energy, so counts and shares are approximate.", "A shell's centre is the mean energy of the middle 80% of its filled states, over all its element's atoms, and its marks are the means around their 10% and 90% points. Its count includes its share of the bonds, so a formally empty shell has one too.", "Energies are from the Fermi level, and states are counted down to −12 eV, or −17 for Sc 3d, Ga 4s and Ga 4p. A shell may have gaps between its marks, so its centre is a mean and needn't be a level. Weight in a distant band can pull a mark far out, and the centre too.", "Densities of states are of both spins, and are converged to about 5%, except beside narrow peaks and in dips. Those at the Fermi level are averaged over about 0.1 eV, so beside a steep edge they take in its tail.", "The rest of the states lies in shells that aren't named, such as most elements' outer s, or in no orbital, as between the atoms. Most metals' empty p shells aren't projected on, so their neighbours' counts and shares take in part of that weight.", "The d shell of Sc is wide enough to take in part of the neighbours' states, so its weight in the filled states and at the Fermi level can be too high.", "The remaining notes are on the crystal's structure and ground state.", "r²SCAN puts the magnetic metals Cr, Fe and Co too low in energy beside many of their compounds, so one that has been made can seem unstable, most of all where that element is among its competing phases."], "caution": "The crystal's structure or ground state is in some doubt; see the notes after the results.", "values": {"filled_shells": {"Sc 3d": {"electrons_per_atom": 1.8, "centre_eV": -2.06, "lower_mark_eV": -6.1, "upper_mark_eV": -0.3}, "Co 3d": {"electrons_per_atom": 8.0, "centre_eV": -1.65, "lower_mark_eV": -3.2, "upper_mark_eV": -0.6}, "Ga 4s": {"electrons_per_atom": 1.1, "centre_eV": -6.98, "lower_mark_eV": -9.7, "upper_mark_eV": -2.9}, "Ga 4p": {"electrons_per_atom": 2.4, "centre_eV": -3.42, "lower_mark_eV": -7.7, "upper_mark_eV": -0.7}}, "states_at_the_fermi_level_per_eV_per_atom": 0.6, "mean_states_per_eV_per_atom_in_ranges_from_the_fermi_level": {"−1.5 to 0 eV": 0.93, "−0.3 to 0 eV": 0.65, "0 to 0.3 eV": 0.55, "0 to 1.5 eV": 0.58}, "shares_at_the_fermi_level_percent": {"Co 3d": 37, "Sc 3d": 32, "Ga 4p": 24, "Ga 4s": 3, "the rest": 4}, "states_at_the_fermi_level_per_eV_per_atom_of_its_element": {"Sc 3d": 0.77, "Co 3d": 0.88, "Ga 4s": 0.03, "Ga 4p": 0.28}}, "structure": {"cell": {"a": 7.205, "b": 6.59, "c": 5.169}, "sites": [["Sc", "4c", 0.0384, 0.25, 0.1086], ["Co", "4c", 0.3876, 0.25, 0.8662], ["Ga", "8d", 0.1745, 0.0515, 0.6092]], "relaxed_in": "r²SCAN", "starting_structure": "a calculated one from the Alexandria database"}, "ground_state": {"method": "r²SCAN", "program": "our DFT code", "energy_above_hull_meV_per_atom": 43, "magnetic_order": "none"}, "notes_on_the_results": {"notes": ["Within 1.5 eV of the Fermi level the density of states, per eV and atom and averaged over about 0.1 eV, is highest (2.07) at the lower end of that range. Within 1.5 eV of the Fermi level it is lowest (0.35) at +0.85 eV.", "The remaining notes are on the crystal's structure and ground state.", "Another structure of this formula, one built by analogy with a form of ScNiGa₂, in space group Cmcm, lies 18 meV per atom below the crystal."]}, "run_times": {"this_property": ["Our DFT code, r²SCAN single point with density of states (16 atoms, 210 k-points, 1,170-point k-mesh for the density of states): 51 s on 16 vCPUs (Intel Xeon)."]}}